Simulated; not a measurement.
{"formula": "Sc3HfAg2", "space_group": "P4/mmm", "property": "electric field gradients and quadrupole couplings", "method": {"name": "r²SCAN", "program": "dft", "known_error": "In our tests on 74 crystals, none a known magnet or with a U, 83 quadrupole couplings lay typically 10% from the measured ones, but small ones can be far off, and in four salts with nearly degenerate d orbitals Fe's Mössbauer splittings were mostly 1.6 to 3 times too large."}, "notes": ["Spin–orbit coupling is left out, which can move the gradients at and beside Hf. In our tests it moved some heavy elements' by next to nothing, and Bi's in Bi₂Se₃ by over half."], "caution": "Some of these results are doubtful; see the notes after them.", "structure": {"cell": {"a": 3.308, "c": 11.51}, "sites": [["Sc", "1a", 0, 0, 0], ["Sc", "2g", 0, 0, 0.3132], ["Hf", "1d", 0.5, 0.5, 0.5], ["Ag", "2h", 0.5, 0.5, 0.1554]], "relaxed_in": "r²SCAN", "starting_structure": "a calculated one from the Alexandria database"}, "values": {"sites": null}, "ground_state": {"method": "r²SCAN", "program": "dft", "energy_above_hull_meV_per_atom": 38, "magnetic_order": "antiferromagnetic", "kind_of_order_is_decided_in_this_method": false}, "notes_on_the_results": {"notes": ["The run for the nuclei lost most of the crystal's weak moments, so its values aren't those of the magnetic state.", "The gradients are for atoms at rest. Vzz is the tensor's principal value of largest size, in 10²¹ V/m², and η its asymmetry. C_Q is the size of eQVzz/h, for ⁴⁵Sc, which has spin 7/2 and Q = −220 mb (Stone, IAEA, INDC(NDS)-0833, 2021). A site's number counts its element's sites in the structure's order. None is given as a value, since a gradient at Sc didn't settle.", "The gradient at Sc1 didn't settle, since its Vzz of about +0.07 changes by 0.07 on a coarser mesh of k-points.", "At Sc2, Vzz = −0.33 along c and η = 0, so ⁴⁵Sc has C_Q = 1.76 MHz and its highest NQR line at 0.377 MHz. A coarser mesh of k-points changes it by 7%.", "Vzz at other sites: Hf +10.4, Ag −1.62.", "At another element's site that isn't called unsure, a coarser mesh of k-points may change the gradient by up to a quarter, or by 0.04 × 10²¹ V/m² where it is small.", "The remaining notes are on the crystal's structure and ground state.", "The magnetic order is undecided, since the lowest states are too close to rank with confidence. DFT often gives a metal weak moments that the real one lacks, so this one's may not be real.", "Spin–orbit coupling takes the ground state's largest spin moment from 0.22 to 0.15 μB."]}, "run_times": {"this_property": ["r²SCAN single point with electric field gradients, 2 runs (12 atoms, spin-polarised): 34 s (384 k-points) and 46 s (768 k-points) on 16 vCPUs (AMD EPYC)."]}}